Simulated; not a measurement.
{"formula": "NiBi", "space_group": "Cmcm", "property": "plasma frequency and Fermi velocity", "method": {"name": "r²SCAN", "program": "The DFT code and BoltzTraP2 26.3.1", "known_error": "In our tests on 28 metals, its plasma frequencies missed the measured ones by 13% in the median and were mostly too high, most of all in the magnets Fe and FeSn, at 1.7 and 2.6 times the measured."}, "notes": ["BoltzTraP2 interpolated the bands from 460 irreducible k-points. The sums over the Fermi surface are at 300 K, without spin–orbit coupling. The plasma frequency is Drude's, unscreened. All electrons are taken to have one mean free path λ, which isn't calculated. Correlations that make electrons heavier are left out."], "caution": "The crystal's structure or ground state is in some doubt; see the notes after the results.", "values": {"plasma_frequency_eV": 5.68, "rms_fermi_velocity_1e5_m_per_s": 6.08, "resistivity_times_mean_free_path_1e-16_ohm_m2": 9.9, "lowest_plasma_frequency_eV": 5.28, "highest_plasma_frequency_eV": 6.29, "resistivity_times_mean_free_path_along_best_axis_1e-16_ohm_m2": 8.45, "resistivity_times_mean_free_path_along_worst_axis_1e-16_ohm_m2": 11.7}, "structure": {"cell": {"a": 3.721, "b": 10, "c": 4.016}, "sites": [["Ni", "4c", 0, 0.0758, 0.25], ["Bi", "4c", 0, 0.3611, 0.25]], "relaxed_in": "r²SCAN", "starting_structure": "a calculated one from the Materials Cloud three-dimensional crystals database, as copied in the data set Massive Atomic Diversity"}, "ground_state": {"method": "r²SCAN", "program": "dft", "energy_above_hull_meV_per_atom": 139, "magnetic_order": "none"}, "notes_on_the_results": {"notes": ["The plasma frequency is 6.29 eV along a, 5.42 along c and 5.28 along b, with a root mean square of 5.68.", "The resistivity times λ is 8.45 × 10⁻¹⁶ Ω m² along a, 10.1 along c and 11.7 along b, with a harmonic mean of 9.90.", "The remaining notes are on the crystal's structure and ground state.", "Another structure of this formula, one from the Materials Project in space group P6_3/mmc, lies 115 meV per atom below the crystal."]}, "run_times": {"this_property": ["r²SCAN single point with band energies, 3 runs (4 atoms, 576 k-points): from 8 s (bands at 192 k-points) to 15 s (bands at 320 k-points) on 4 vCPUs (AMD EPYC), summing to 36 s.", "BoltzTraP2, band interpolation and Boltzmann transport, 2 runs (4 atoms, 5 bands): 12 s (460 irreducible k-points) and 13 s (192 irreducible k-points) on 4 vCPUs (Intel Xeon).", "Together these used 4.1 vCPU-minutes."]}}